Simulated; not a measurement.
{"formula": "AgAlSiSe4", "space_group": "I-4", "property": "point defect", "of": {"defect": "V on Al's site"}, "method": {"name": "r²SCAN+rVV10 supercell at one k-point, searched from several starting structures in PBEsol, corrected for its size, and set against HSE06's band edges", "program": "VASP 6.6.1, with our DFT code for the band edges and the permittivity, and pydefect 0.10.1 for the correction", "known_error": "Twenty-nine levels of Ti to Cu, nearly all in tetrahedral semiconductors, were 0.2 eV from measured ones on average, but both in gaps of over 3.5 eV were 0.8 too high; formation energies were 0.5 eV off for Schottky and Frenkel pairs, nearly all in halides, and a like calculation of neutral oxygen vacancies was 0.8 eV off."}, "notes": ["Charges from +2 to −4 were calculated, in a supercell of 56 atoms whose images lie 11.5 Å apart. There, at one mean-value k-point, away from Γ, VASP relaxed 32 defect structures with PBEsol, and then, with r²SCAN+rVV10, the best at each charge that the defect held. A relaxation stops, often at its first step in the second functional, once it is predicted to gain under 4 meV more in the first or 8 meV in the second, and that gain is counted. One that runs out of steps may have up to 50 meV left. The size correction (after Kumagai and Oba) uses a static permittivity of 8.5 to 8.7 by axis.", "Where V has a partly filled d or f shell, its levels are less sure, since r²SCAN misplaces such a shell.", "The remaining notes are on the crystal's structure and ground state.", "r²SCAN+rVV10 puts Cu's and Ag's filled d levels too high, so such a compound's gap is typically 0.6 to 1.1 eV too narrow, and can close."], "caution": "Some of these results are doubtful; see the notes after them.", "structure": {"cell": {"a": 5.766, "c": 10.184}, "sites": [["Ag", "2a", 0, 0, 0], ["Al", "2c", 0, 0.5, 0.25], ["Si", "2b", 0, 0, 0.5], ["Se", "8g", 0.2166, 0.2304, 0.6354]], "relaxed_in": "r²SCAN+rVV10", "starting_structure": "a guess, made by putting other elements into a structure that a learned potential had relaxed, and scaling its cell"}, "values": {"host_band_gap_eV": 2.94, "stable_charges": [1, 0, -1], "transition_levels": [{"charges": "+1/0", "above_valence_band_eV": 0.54, "below_conduction_band_eV": 2.4}, {"charges": "0/-1", "above_valence_band_eV": 1.87, "below_conduction_band_eV": 1.07}], "formation_energy_with_fermi_level_at_valence_band_top_eV": {"+2": 0.37, "+1": 0.19, "0": 0.73, "-1": 2.6, "-2": 5.91}, "formation_energy_with_fermi_level_in_mid_gap_eV": 0.73, "growth_for_these_energies": {"favours_the_defect": "most", "chemical_potentials_from_elements_at_0_K_eV": {"V": -1.94, "Al": -2.03}, "in_equilibrium_with": ["solid SiSe₂ (structure by analogy)", "solid V₅Se₈ from the Materials Project", "solid V₃Se₄ from the Materials Project", "solid Ag₈SiSe₆ from Alexandria"]}, "unpaired_electrons": {"+1": 1, "0": 2, "-1": 3}, "capture_of_a_carrier": {"charge_before": -1, "captures": "hole", "zero_phonon_line_eV": 1.87, "relaxation_energy_eV": 0.37, "mean_phonon_energy_meV": 24, "huang_rhys_factor": 15.5, "classical_barrier_to_nonradiative_capture_eV": 1.54, "emission_peak_if_radiative_eV": 1.5, "emission_width_at_300_K_eV": 0.33}}, "ground_state": {"method": "r²SCAN+rVV10", "program": "our DFT code", "energy_above_hull_meV_per_atom": 0, "magnetic_order": "none"}, "notes_on_the_results": {"notes": ["Aligned by the mean electrostatic potential, HSE06's valence-band top lies 0.40 eV below r²SCAN+rVV10's, and its conduction-band bottom 0.19 eV above r²SCAN+rVV10's, whose gap is 2.34 eV with the supercell's settings. Unless it is said below, a deep level stays put while those edges move, so its depth changes by that edge's shift.", "At a charge of +1, with one unpaired electron and 74% of the atoms' spin on one V, it has 4 Se at 2.37 Å, where Al had 4 Se at 2.41 Å. At a charge of 0, with two unpaired electrons and 90% of the atoms' spin on one V, it has 4 Se at 2.45 Å, where Al had 4 Se at 2.41 Å. At a charge of −1, with three unpaired electrons and 93% of the atoms' spin on one V, it has 4 Se at 2.53 Å, where Al had 4 Se at 2.41 Å, and lies 0.3 Å off the site.", "At a charge of −1 the defect can capture a hole from the valence-band top, which frees 1.87 eV. The atoms then move, by 4.9 amu^½ Å in mass-weighted distance, and give 0.37 eV to phonons, so the emission peaks at 1.50 eV. Of that relaxation, 0.07 eV is the correction for the cell's size, mostly for the ions' polarisation beyond it. The motion and its forces are only those within the cell. By the forces that set off that motion, the phonons' mean energy is 24 meV, and so the Huang–Rhys factor is 15. That makes the band 0.22 eV wide at half its height in the cold, and 0.33 eV at 300 K. The two states' parabolas cross 1.5 eV up, which is the classical barrier to capture without light. Any error in HSE06's gap passes into these energies. Stiff modes rule the phonons' mean energy, so the Huang–Rhys factor is a lower bound. This isn't the light of a transition within V's own d or f shells, which wasn't calculated. In our tests in GaN, this method's emission peaks were 0.15 to 0.9 eV too low.", "With the Fermi level at the valence-band top, the formation energy is 9.59 eV at a charge of −3 and 13.63 eV at −4. By these runs those charges are never stable, and in a larger cell the defect may not keep them.", "With the Fermi level less than 0.34 eV below the conduction-band bottom its energy is below zero, so it would form until it had pushed the Fermi level back.", "Only the nearest neighbours are listed, so longer bonds may be left out. HSE06 often makes so wide a gap too narrow, by a few tenths of an eV or, in the widest, by over 2 eV, so levels may lie further from one edge or both than is given, and one just inside the true gap may be missed. The edges' error also passes into the formation energies of charged states, and of those with a shallow or localised carrier."]}, "run_times": {"this_property": ["Our DFT code, r²SCAN single point, 2 runs (7 atoms): 13 s (245 k-points) and 14 s (4×4×4 k-mesh) on 4 vCPUs (AMD EPYC).", "Our DFT code, r²SCAN single point with band energies, 2 runs (7 atoms, 4×4×4 k-mesh): 12 s (bands at 19 k-points) and 20 s (bands at 63 k-points) on 4 vCPUs (AMD EPYC).", "Our DFT code, HSE06 single point with band energies (7 atoms, 4×4×4 k-mesh, bands at 4 k-points): 25 s on 16 vCPUs (AMD EPYC).", "Our DFT code, r²SCAN single point with band energies (7 atoms, 5×5×5 k-mesh, bands at 4 k-points): 6 s on 4 vCPUs (AMD EPYC).", "Our DFT code, r²SCAN DFPT Γ-point phonons, permittivity and Born charges with their ground state (7 atoms, 5×5×5 k-mesh, further k-points of its own for the field's response): 29 s on 16 vCPUs (Intel Xeon).", "pydefect, finite-size charge corrections, 35 runs: 1 to 4 s each on 4 vCPUs, summing to 79 s.", "Its runs, timed or not, include those on the perfect crystal, and any on an element, but not those behind its hull of competing phases."]}}